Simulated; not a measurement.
{"reaction": "AlCl2(OH) → AlCl(OH) + Cl", "what": "Loss of Cl from dichloro(hydroxo)aluminium as a radical, in the gas", "ligands": {"OH": "hydroxo"}, "about": "Each species is calculated as one uncharged molecule in vacuum, in its lowest form found, whatever its form in a real solid, liquid or vapour. Molecules are chosen to fill series, and some have never been made.", "series": ["Loss of Cl from MCl2(OH) as a radical, in the gas", "Loss of X from Al(OH)X2 as a radical, in the gas", "Loss of Cl from AlCl2Z as a radical, in the gas", "Loss of Cl from AlClₙ(OH)₃₋ₙ as a radical, in the gas"], "method": {"program": "The DFT code, in Gaussian basis sets, with all electrons and scalar relativity (X2C).", "structures": "Shapes, conformers and spins were searched with the learned potential OrbMol-v2. The lowest few of each spin were then relaxed in PBE0-D3(BJ), which also gave the harmonic vibrations. That used x2c-TZVPPall on C and H, and the energies' basis on other atoms.", "energies": "Single points on those structures, each with a search for lower electronic states, in x2c-TZVPPall (quadruple zeta from K on) with added diffuse functions, and with no counterpoise correction. Open shells are unrestricted, and so is a singlet where that lowers it. Each species has the spin that is lowest in ωB97M-V, which is the main method. ωB97M(2) is a double hybrid.", "CCSD(T)": "On restricted Hartree–Fock orbitals, in x2c-TZVPPall, plus MP2's change on going to x2c-QZVPPall with added diffuse functions. Hf to Hg instead have cc-pwCVTZ-PP and cc-pwCVQZ-PP, with core potentials. The valence is correlated, with any shells just under it, and the rest is frozen. It isn't extrapolated to a complete basis.", "thermal_terms": "An ideal gas at 1 bar, of rigid rotors with PBE0-D3(BJ)'s unscaled harmonic vibrations. The entropy of modes under about 100 cm⁻¹ is damped by Grimme's formula. Only one conformer counts, so entropies and free energies of floppy molecules are rough. All the methods share these terms, and the spin–orbit shift.", "charges_and_bond_orders": "Intrinsic charges and spin populations come from the DFT code's own form of intrinsic atomic orbitals, and bond orders are Wiberg–Mayer indices in similar orbitals.", "spin_orbit_coupling": "Only degenerate radicals' first-order lowering is counted, from their PBE0 orbitals, or for a free atom from the DFT code's built-in PBE atom."}, "check_against_measurements": "This reaction counts as unchecked, as the check had too few cases like it. On 36 measured main-group bond enthalpies (nearly all to H, halogens or alkyls, and none of them to Ga or In), ωB97M-V is off by a mean of 10 kJ/mol (3.1%), and passes the marks that were set beforehand.", "check_of_the_search": "Of 139 random reactions that were searched again, with 2.5 times the effort and other random starts, 0 of 263 species and 2 of 32 saddles came out over 4 kJ/mol lower. The largest fall in a barrier was 41 kJ/mol (13%). The reaction enthalpies moved by a mean of 0.1 kJ/mol (0.04%). That leaves out 1 whose repeat hadn't ended.", "products_less_reactants": {"enthalpy_at_298_K_kJ_per_mol": {"ωB97M-V": 495.7, "PBE0-D3(BJ)": 475.6, "r²SCAN-D4": 480.0, "ωB97M(2)": 485.8, "CCSD(T)": 486.1}, "agreement": "The 5 values agree on its sign. They span 20 kJ/mol, or 4% of ωB97M-V's.", "its_parts_kJ_per_mol": {"ωB97M-V electronic energy": 502.9, "spin–orbit shift": -3.7, "PBE0-D3(BJ) zero-point energy": -6.5, "heating to 298 K": 2.9}, "PBE0-D3(BJ)_entropy_at_298_K_J_per_mol_K": 133, "ωB97M-V_Gibbs_energy_at_1_bar_kJ_per_mol": {"298 K": 456, "500 K": 429, "700 K": 402}, "D3(BJ)_dispersion's_part_of_PBE0's_value_kJ_per_mol": 4.1}, "the_broken_bond_in_PBE0-D3(BJ)": {"ligand": "Cl", "distances_Å": {"Al–Cl": 2.078}, "bond_order": 0.94, "relaxed_force_constant_N_per_m": 272, "ligand's_intrinsic_charge_e": -0.37, "ligand's_Bader_charge_e": -0.81, "electronic_energy_to_part_the_unrelaxed_fragments_kJ_per_mol": 483, "their_relaxation_afterwards_kJ_per_mol": {"the rest": -1, "the ligand": 0}}, "ceilings_on_the_rate": {"method": "A rough ceiling, as no path was searched: the equilibrium constant, times the rate at which the two products would rejoin if every collision of hard spheres 5 Å across did so, and at most kT/h. A barrier to rejoining, a change of spin or the need to line up makes the real rate lower, perhaps by powers of ten. It's the forward rate alone, in the high-pressure limit, so a small molecule at a reactor's pressure can be far slower, and a surface far faster. The rates aren't checked against measurements, and an error of 10 kJ/mol changes one 8-fold at 300 °C. The methods share their entropies, whose error can be tenfold too, and isn't in the spread.", "200 °C": {"log10_of_the_rate_per_s": {"ωB97M-V": -37.9, "PBE0-D3(BJ)": -35.7, "r²SCAN-D4": -36.1, "ωB97M(2)": -36.8, "CCSD(T)": -36.8}, "spread_across_methods_in_powers_of_ten": 2.2, "in_ωB97M-V": {"set_by": "the products' parting", "ΔH_kJ_per_mol": 496, "log10_of_the_prefactor_of_exp(−ΔH/RT)_per_s": 16.9}}, "300 °C": {"log10_of_the_rate_per_s": {"ωB97M-V": -28.4, "PBE0-D3(BJ)": -26.5, "r²SCAN-D4": -26.9, "ωB97M(2)": -27.5, "CCSD(T)": -27.5}, "spread_across_methods_in_powers_of_ten": 1.8, "in_ωB97M-V": {"set_by": "the products' parting", "ΔH_kJ_per_mol": 496, "log10_of_the_prefactor_of_exp(−ΔH/RT)_per_s": 16.8}}, "400 °C": {"log10_of_the_rate_per_s": {"ωB97M-V": -21.7, "PBE0-D3(BJ)": -20.1, "r²SCAN-D4": -20.5, "ωB97M(2)": -20.9, "CCSD(T)": -20.9}, "spread_across_methods_in_powers_of_ten": 1.6, "in_ωB97M-V": {"set_by": "the products' parting", "ΔH_kJ_per_mol": 496, "log10_of_the_prefactor_of_exp(−ΔH/RT)_per_s": 16.8}}}, "species": [{"species": "AlCl2(OH)", "name": "dichloro(hydroxo)aluminium", "formula": "HAlCl2O", "spin": "singlet", "starts_relaxed": {"by the learned potential": 24, "by DFT, until clearly higher": 3}, "in_PBE0-D3(BJ)": {"bonds_to_the_centre": [{"ligand": "Cl", "count": 2, "distances_Å": {"Al–Cl": 2.069}, "bond_order": 0.96, "relaxed_force_constant_N_per_m": 283, "ligand's_intrinsic_charge_e": -0.36}, {"ligand": "OH", "count": 1, "distances_Å": {"Al–O": 1.676}, "bond_order": 0.81, "relaxed_force_constant_N_per_m": 431, "ligand's_intrinsic_charge_e": -0.49}], "angles_degrees": {"Cl–Al–Cl": [120], "Cl–Al–O": [118, 122]}, "centre's_charge_e": {"intrinsic": 1.22, "Bader": 2.45}, "dipole_moment_D": 1.59, "highest_filled_level_eV": -9.34, "orbital_gap_eV": 8.05, "zero_point_energy_kJ_per_mol": 44.8, "entropy_at_298_K_J_per_mol_K": 323, "strongest_harmonic_infrared_bands_[cm⁻¹,km/mol]": [[354, 110], [587, 106], [666, 291], [906, 110], [3973, 109]], "atoms_Å": "Al 0.000 0.000 0.000; Cl -0.350 0.866 -1.847; Cl 1.867 -0.804 0.431; O -1.251 -0.030 1.116; H -1.171 -0.408 1.988"}}, {"species": "AlCl(OH)", "name": "chloro(hydroxo)aluminium", "formula": "HAlClO", "spin": "doublet", "⟨S²⟩_in_ωB97M-V": 0.751, "starts_relaxed": {"by the learned potential": 24, "by DFT, until clearly higher": 4}, "in_PBE0-D3(BJ)": {"bonds_to_the_centre": [{"ligand": "Cl", "count": 1, "distances_Å": {"Al–Cl": 2.105}, "bond_order": 1.0, "relaxed_force_constant_N_per_m": 237, "ligand's_intrinsic_charge_e": -0.37}, {"ligand": "OH", "count": 1, "distances_Å": {"Al–O": 1.694}, "bond_order": 0.87, "relaxed_force_constant_N_per_m": 386, "ligand's_intrinsic_charge_e": -0.49}], "angles_degrees": {"Cl–Al–O": [117]}, "centre's_charge_e": {"intrinsic": 0.86, "Bader": 1.67}, "centre's_intrinsic_spin_population": 0.83, "dipole_moment_D": 2.65, "highest_filled_level_eV": -6.36, "orbital_gap_eV": 3.4, "zero_point_energy_kJ_per_mol": 38.4, "entropy_at_298_K_J_per_mol_K": 291, "strongest_harmonic_infrared_bands_[cm⁻¹,km/mol]": [[316, 82], [493, 88], [609, 173], [847, 89], [3965, 108]], "atoms_Å": "Al 0.000 0.000 0.000; Cl -1.218 -1.162 -1.264; O -0.321 -0.082 1.661; H 0.168 0.404 2.322"}}, {"species": "Cl", "name": "chlorine atom", "formula": "Cl", "smiles": "[Cl]", "spin": "doublet", "⟨S²⟩_in_ωB97M-V": 0.752}], "run_times": ["search over shapes, conformers and spins, with the learned potential OrbMol-v2, 2 runs (4 to 5 atoms): 12 to 26 s each on 4 vCPUs (AMD EPYC).", "PBE0-D3(BJ) relaxations and vibrations, in the DFT code, 3 runs (1 to 5 atoms): 5 to 56 s each on 4 vCPUs (AMD EPYC, Intel Xeon).", "single points in four functionals, with PBE0's charges and bond orders, in the DFT code, 3 runs (1 to 5 atoms): 7 to 35 s each on 4 vCPUs (AMD EPYC, Intel Xeon).", "CCSD(T) in a triple-zeta basis, and MP2 in a quadruple-zeta one, in the DFT code (5 atoms): 10 s on 8 vCPUs (AMD EPYC).", "CCSD(T) in a triple-zeta basis, and MP2 in a quadruple-zeta one, in the DFT code, 2 runs (1 to 4 atoms): 4 to 15 s each on 4 vCPUs (AMD EPYC).", "PBE0-D3(BJ) single points of the two unrelaxed fragments, in the DFT code (4 atoms): 5 s on 4 vCPUs (AMD EPYC)."]}